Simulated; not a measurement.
{"step": "Al(N(CH3)2)3* + TiCpCl3* → Al(N(CH3)2)3Cl* + TiCpCl2*", "abbreviations": {"Cp": "cyclopentadienyl, C5H5"}, "face": "γ-TiAl(110)", "about": "Part of a network of reactions for the thermal atomic layer deposition of TiAl on itself. The slab was cut from the crystal at rev-vdW-DF2's lattice (a = 2.808, c = 4.064 Å), and is 8.4 Å thick, with its lowest 57% of atoms held and Al outermost. Its indices are those of the usual four-atom cell, whose a is √2 times that one. In rev-vdW-DF2 it had the lowest surface energy, by only 1 to 3%, of 8 endings of 5 low-index faces that aren't polar, each in its smallest cell, at chemical potentials midway between those of the film's equilibria with its two neighbouring solids. In rev-vdW-DF2's tests of this slab with Cl, CO and an adatom, a finer k-mesh than the energies' moved an energy of adsorption by up to 0.02 eV (1.3%), a wider cell (where the site was the same) by 0.02 eV (1.4%), and more held layers by 0.09 eV (6.0%), where the percentages are of those energies' mean size. The film is taken to be this form of the crystal, though it may grow in another, or be amorphous. The clean slab has no moment in rev-vdW-DF2, but r²SCAN+rVV10 has a magnetic state that is 5 meV an atom lower, which isn't used.", "method": "Plane-wave PAW DFT in our DFT code. rev-vdW-DF2 made the structures and vibrations, from starts that learned potentials proposed, and r²SCAN+rVV10, optB88-vdW and RPBE are single points on those structures. optB88-vdW is close kin to rev-vdW-DF2, so their agreement shows little, and RPBE has no dispersion, so it binds large fragments too weakly. A star marks what is adsorbed. Each fragment is alone in its cell on a clean face, where a film that grows is crowded and rough. Energies are electronic, with no zero-point energy unless they say so. The slab is Al64Ti48, with its lowest 64 atoms held, in a cell of 1.83 nm² by 27.5 Å, with a dipole correction. Its k-mesh is 2×2 shifted for structures and 2×2 shifted for energies, which are extrapolated from a Gaussian smearing of 0.2 eV. Each energy had a search for lower electronic states. rev-vdW-DF2's also tested for a magnet, and the other methods have spin only where it found one. Wavenumbers are with the slab held still, so by the reduced mass the stretch of a bond to one of its atoms is too low, by up to about half where that atom is much the lighter. Reactants and products are each at their lowest found, and apart, from runs that aren't among those timed here. For a metal complex that any cycle doses, a whole silane, H2, O2, O3 and N2O, that is only among the forms in which it lands from the gas. Atoms count as bonded within 1.22 times the sum of their covalent radii plus 0.1 Å, and hollows of different stacking aren't told apart.", "search": "The learned potential PET-MAD began 18 scans and 40 guesses with the bonds half made, and refined the lowest, which it also tried at 24 other places. Another learned potential climbed from 32 copies of the lowest tops. DFT tried 1 of the lowest paths, and a lower one may exist. Moves between sites and conformers are taken to be faster than the step. One calculator jumped between all these structures, which is the likely cause of any warning on its trajectory's energy.", "known_errors": ["Against 15 barriers of small molecules on Ru, Rh, Ir and NiAl, derived from measurements (three are those of functionals that match molecular beams, one of them RPBE), the mean absolute error was 0.41 eV (46% of the mean size) in rev-vdW-DF2, 0.50 (55%) in r²SCAN+rVV10, 0.35 (39%) in optB88-vdW and 0.16 (18%) in RPBE. On average rev-vdW-DF2 put the 7 from the gas 0.56 eV (77%) too low, the 5 splittings on the surface 0.29 eV (31%) too low and the 3 recombinations 0.28 eV (22%) too high. In rev-vdW-DF2, 29 differences between them of over 0.2 eV (0.87 on average) were 58% off, and 86% had the right sign. So rev-vdW-DF2 missed our pass mark (0.2 eV and 25%, with differences under 50% off and 85% right in sign). RPBE met it. Trends between faces are barely tested. No measured case had a halogen, a precursor or a large ligand, or was on Mo or a silicide.", "In all 26 whole reactions that were checked against tabulated enthalpies (of metal halides, carbonyls and RuO₄), all four methods put the way from the gaseous precursor to the film too far uphill, by a mean 1.6 to 1.9 eV a molecule (47% to 57% of the mean size). Their spread doesn't show this error, and how it's shared among the steps is unknown.", "A random 162 steps were searched again on PET-MAD alone, about three times as hard and from another seed. In rev-vdW-DF2 its top was over 0.1 eV lower (about 14% of a typical barrier) in 24, and that much higher in 11. Only 10 of the lower ones were converged saddles that lead to the products, and those were at most 0.5 eV lower.", "As a test of the program alone, VASP made r²SCAN+rVV10 single points on the same structures for 1099 steps of smaller fragments without spin. Its barriers differed from our DFT code's by a mean 0.004 eV (0.6% of their mean size), and by at most 0.03."], "outcome": "The top is a saddle that was converged on DFT's forces, with a negative curvature along its mode. DFT relaxations from its two sides gave the structures before and after it. Those could stop at 0.05 eV/Å, so either may be a shelf and no true minimum.", "top_above_the_reactants_eV": {"rev-vdW-DF2": 0.57, "optB88-vdW": 0.59, "RPBE": 1.45}, "reaction_energy_eV": {"rev-vdW-DF2": -0.98, "r²SCAN+rVV10": -1.06, "optB88-vdW": -0.95, "RPBE": -0.32, "range": "0.74 eV, 89% of their mean size (0.11 eV without RPBE)", "signs": "agree"}, "rates": {"about": "By transition-state theory, at kT/h over the highest in free energy of the top and the two sides, with no tunnelling, diffusion or count of equivalent paths. Where two fragments meet, a constant is per site, and is to be multiplied by both coverages. The adsorbate's atoms vibrate harmonically on a rigid slab, with imaginary modes and those under 50 cm⁻¹ raised to that, which understates the entropy of what is loosely bound.", "°C": [200, 300, 400], "forward": {"rev-vdW-DF2_zero_point_change_to_the_top_eV": 0.02, "rev-vdW-DF2_prefactor_over_the_top_at_300_°C_per_s": "1.7e+11", "log10_rate_constant_per_s": {"rev-vdW-DF2": [4.9, 6.0, 6.8], "r²SCAN+rVV10": [5.2, 6.2, 6.9], "optB88-vdW": [4.7, 5.8, 6.6], "RPBE": [-4.5, -1.7, 0.2], "range": [9.7, 7.9, 6.7], "range_without_RPBE": [0.5, 0.4, 0.3]}}, "backward": {"rev-vdW-DF2_zero_point_change_to_the_top_eV": -0.06, "rev-vdW-DF2_prefactor_over_the_top_at_300_°C_per_s": "1.6e+13", "log10_rate_constant_per_s": {"rev-vdW-DF2": [-2.8, 0.1, 2.1], "r²SCAN+rVV10": [-3.4, -0.5, 1.6], "optB88-vdW": [-2.7, 0.1, 2.1], "RPBE": [-5.2, -1.9, 0.4], "range": [2.5, 2.0, 1.7], "range_without_RPBE": [0.7, 0.6, 0.5]}}}, "in_rev-vdW-DF2": {"apart": {"Al(N(CH3)2)3*": "Al to 4 Al and 1 Ti; N to 1 Al (×2)", "TiCpCl3*": "Cl to 1 Al (×2)", "Al(N(CH3)2)3Cl*": "Al to 1 Al; N to 1 Al (×3)", "TiCpCl2*": "Ti to 4 Al and 1 Ti; Cl to 1 Al (×2)"}, "along_the_path": {"before": {"eV_against_the_top_on_the_structures_mesh": -0.2, "parting_Ti29–Cl41_Å": 2.5, "forming_Al1–Cl41_Å": 3.51, "bonded": "Al to 2 Al and 1 Ti; N to 1 Al (×2); Ti to 2 Al and 1 Ti; Cl to 1 Al (×3)"}, "top": {"eV_against_the_top_on_the_structures_mesh": 0.0, "parting_Ti29–Cl41_Å": 3.06, "forming_Al1–Cl41_Å": 2.96, "bonded": "Al to 2 Al; N to 1 Al (×2); Ti to 4 Al and 1 Ti; Cl to 1 Al (×3)"}, "after": {"eV_against_the_top_on_the_structures_mesh": -1.3, "parting_Ti29–Cl41_Å": 4.88, "forming_Al1–Cl41_Å": 2.18, "bonded": "N to 1 Al (×2); Ti to 4 Al and 1 Ti; Cl to 1 Al (×2)"}}, "at_the_top": {"bonds_to_the_slab_Å": {"Al1–Al(s)": [2.89, 2.9], "N6–Al(s)": [2.08], "N15–Al(s)": [2.01], "Ti29–Al(s)": [2.93, 3.04, 3.19, 3.21], "Ti29–Ti(s)": [3.12], "Cl40–Al(s)": [2.33], "Cl41–Al(s)": [2.25], "Cl42–Al(s)": [2.36]}, "own_bonds_Å": {"Al1–N6": 1.94, "C2–N6": 1.48, "N6–C7": 1.49, "Al1–N15": 1.96, "C11–N15": 1.48, "N15–C16": 1.48, "Al1–N24": 1.83, "C20–N24": 1.45, "N24–C25": 1.45, "Ti29–C30": 2.37, "Ti29–C32": 2.39, "C30–C32": 1.42, "Ti29–C34": 2.45, "C32–C34": 1.41, "Ti29–C36": 2.5, "C34–C36": 1.42, "Ti29–C38": 2.46, "C30–C38": 1.43, "C36–C38": 1.42, "Ti29–Cl40": 2.54, "Ti29–Cl42": 2.52}, "bader_charge_e": -2.01, "bader_charges_e": {"Al1": 2.11, "C2": 0.29, "N6": -1.52, "C7": 0.28, "C11": 0.29, "N15": -1.53, "C16": 0.27, "C20": 0.36, "N24": -1.36, "C25": 0.35, "Ti29": 1.35, "C30": -0.16, "C32": -0.12, "C34": -0.12, "C36": -0.1, "C38": -0.24, "Cl40": -0.8, "Cl41": -0.84, "Cl42": -0.79}, "work_function_eV": {"clean": 4.27, "with_it": 3.75}, "d_band_centre_of_the_bonded_atoms_when_clean_eV": 1.13, "largest_move_of_a_slab_atom_Å": 0.26, "wavenumbers_cm-1": "107i 48 51 59 63 65 73 84 89 97 115 123 135 141 145 149 160 170 176 180 186 194 198 200 209 224 228 230 235 246 255 260 264 277 280 288 289 316 330 342 357 385 400 432 476 523 550 580 584 608 792 804 808 825 839 881 884 888 905 966 997 1009 1013 1014 1049 1051 1063 1063 1067 1074 1083 1090 1116 1127 1128 1132 1149 1199 1202 1242 1243 1358 1368 1372 1382 1392 1400 1407 1409 1413 1417 1420 1421 1426 1429 1430 1435 1438 1446 1450 1453 1461 1463 2814 2851 2858 2874 2883 2888 2895 2901 2949 2952 2956 2958 2982 2996 3000 3024 3049 3052 3053 3135 3138 3157 3163", "structure_Å": "Al1 0.00 0.00 2.46; C2 2.79 0.91 2.90; H3 2.57 1.88 2.46; H4 2.67 0.97 4.00; H5 3.85 0.68 2.67; N6 1.93 -0.15 2.31; C7 2.47 -1.45 2.78; H8 3.53 -1.54 2.49; H9 1.92 -2.29 2.32; H10 2.41 -1.55 3.87; C11 0.11 2.92 2.83; H12 0.22 2.74 3.91; H13 -0.45 3.87 2.69; H14 1.09 3.06 2.36; N15 -0.64 1.83 2.17; C16 -2.03 1.91 2.67; H17 -2.46 2.90 2.43; H18 -2.06 1.79 3.76; H19 -2.67 1.15 2.19; C20 0.16 -0.80 5.22; H21 1.16 -0.36 5.15; H22 -0.28 -0.45 6.17; H23 0.28 -1.90 5.32; N24 -0.68 -0.42 4.10; C25 -2.04 -0.87 4.32; H26 -2.51 -0.34 5.18; H27 -2.68 -0.71 3.43; H28 -2.09 -1.96 4.55; Ti29 -0.90 -5.91 1.91; C30 -2.77 -4.98 3.04; H31 -3.19 -4.06 2.64; C32 -1.73 -5.10 4.00; H33 -1.19 -4.28 4.46; C34 -1.49 -6.47 4.22; H35 -0.71 -6.89 4.86; C36 -2.40 -7.21 3.43; H37 -2.46 -8.30 3.36; C38 -3.19 -6.30 2.70; H39 -4.10 -6.56 2.15; Cl40 0.06 -8.24 2.23; Cl41 -0.59 -2.89 2.32; Cl42 1.48 -5.34 2.53; Al(s) -0.50 1.72 0.18; Al(s) 1.85 -0.07 0.24; Ti(s) -0.68 -5.75 -1.19; Al(s) -3.01 -6.69 0.03; Al(s) -0.60 -3.27 0.10; Al(s) -0.76 -8.31 0.06; Al(s) 1.64 -5.00 0.20"}}, "notes": ["TiCpCl3* is taken as it lands from the gas, with no full bond from its Ti to the slab. A form with one may be much lower, and may be the one in which it lands on another face.", "Whatever has over nine atoms other than H is in a wider cell than the rest. Each energy is taken against its own cell's clean slab."], "doubts": ["Some of these results are doubtful; see the notes after them."], "notes_on_the_results": {"doubts": ["TiCpCl3* has a moment, but r²SCAN+rVV10 would make the whole slab a magnet. So that method ran without spin, and its energy includes rev-vdW-DF2's change with spin, of -0.10 eV.", "TiCpCl3* has a moment in RPBE that differs from rev-vdW-DF2's by over 2 μB, so that energy may include the slab's own magnetism.", "TiCpCl2* has a moment, but r²SCAN+rVV10 would make the whole slab a magnet. So that method ran without spin, and its energy includes rev-vdW-DF2's change with spin, of -0.02 eV.", "TiCpCl2* has a moment in RPBE that differs from rev-vdW-DF2's by over 2 μB, so that energy may include the slab's own magnetism."]}, "run_times": ["a search for a fragment's poses with the learned potential PET-MAD (140 atoms): 1,381 s on 16 vCPUs (AMD EPYC).", "a search for a step's saddles with the learned potential PET-MAD (154 atoms): 4,599 s on 16 vCPUs (AMD EPYC).", "rev-vdW-DF2 search for a saddle and its ends in our DFT code, with the learned potential PET-MAD choosing the steps (154 atoms): 2,010 s on 16 vCPUs (AMD EPYC).", "rev-vdW-DF2 relaxation of a slab in our DFT code (112 atoms): 58 s on 16 vCPUs (AMD EPYC).", "rev-vdW-DF2 single point on a slab in our DFT code, with a search for lower electronic states, 3 runs (112 to 154 atoms): 32 to 689 s each on 16 vCPUs (AMD EPYC).", "r²SCAN+rVV10 single point on a slab in our DFT code, with a search for lower electronic states, 2 runs (112 to 154 atoms): 96 to 167 s each on 16 vCPUs (AMD EPYC).", "optB88-vdW single point on a slab in our DFT code, with a search for lower electronic states, 2 runs (112 to 154 atoms): 53 to 65 s each on 16 vCPUs (AMD EPYC).", "RPBE single point on a slab in our DFT code, with a search for lower electronic states, 2 runs (112 to 154 atoms): 35 to 51 s each on 16 vCPUs (AMD EPYC).", "searches for saddles and their ends with a learned potential, and not DFT (154 atoms): 31 s on one shared H100.", "rev-vdW-DF2 force constants of an adsorbate by finite differences in our DFT code, 7 runs (154 atoms): 1,583 to 5,873 s each on 16 vCPUs (AMD EPYC, Intel Xeon)."]}